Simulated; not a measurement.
{"material": "amorphous Nd₁O₀.₉₁N₀.₃₉ on 4H-SiC", "family": "amorphous insulators on GaN and silicon carbide", "design": {"channel": "4H-SiC", "host": "Nd", "guest": null, "share": 0.4, "nitrogen": 0.3}, "what": "one periodic stack of amorphous Nd₁O₀.₉₁N₀.₃₉ and 4H-SiC(0001), with two interfaces", "formula": "Nd38C120H24N18O42Si120", "method": "Quenched from the melt with the learned potential PET-MAD, and partly relaxed in r²SCAN (our DFT code) with the channel's inner planes held. The barriers use this stack's line-up, HSE06 edges for the channel, and dielectric-dependent PBE0 edges for the vibrating glass. The channel is two mirrored halves, whose backs are capped with hydrogen and face each other across a gap.", "check_against_measurements": {"summary": "Barriers for holes were compared with 18 photoemission values from three groups, mostly of simple oxides on GaN. A change of insulator within one group's values was 0.63 eV off, against 1.03 eV for predicting no change, but among the metal oxides alone it was hardly better than predicting no change. Barriers for electrons failed the same check (1.6 eV off, no better than no change), and oxynitrides, the interface's own dipole and the other properties are unchecked.", "properties": {"barrier for holes": {"bar": "missed, with an error in a change of 0.63 eV, where 0.5 was allowed and predicting no change gives 1.03", "least_change_taken_as_resolved": "0.65 eV"}}, "failed": {"barrier for electrons": "an error in a change of 1.63 eV, against a bar of 0.50 and 1.60 for predicting no change"}}, "known_limit": "Against 12 measured cases on GaN and SiC, ten of this method's conduction edges were within about 0.8 eV, as often high as low. MgO's was about 3 eV too low, and that of an oxide of Al and Ti 1.5 eV too high. So a change in the barrier for electrons between insulators was no better than predicting none. Where our DFT code holds a lanthanide's 4f shell in the core, it uses pslibrary's PAW files with an added f projector. That projector was set by agreement with VASP, so a repeat in VASP isn't wholly independent.", "caveats": ["The learned potential treated Nd as La. DFT has Nd with its 4f shell in the core, so the edges leave out any 4f levels.", "By our own rule, a cell is partly crystallised if its cations' strongest Bragg peak is over half a perfect crystal's. Glassy ones have 0.15 to 0.4 of it, and some lie between.", "The hybrid's gaps of these glasses can miss those of real films by about 2 eV either way. Silica's is 9.9 eV against a measured 8.9 (Afanas'ev and Stesmans, 2000), and MgO's barriers on GaN are 2.3 eV for holes and 0.1 for electrons, against a measured 1.2 and 2.8 (Supardan and colleagues, 2019)."], "quench_ps": 13.8, "partly_crystallised": false, "strongest_bragg_peak_of_the_cations": 0.293, "barriers_ev": {"electrons": -0.882, "holes": 0.562}, "r2scan_gap_at_one_k_point_ev": 1.32, "largest_force_left_ev_angstrom": 0.278, "structure_from_learned_potential": {"lattice_angstrom": [[9.228, 5.328, 0.0], [-9.228, 5.328, 0.0], [0.0, 0.0, 48.456]], "sites_fractional": [["Si", 0.9972, 0.4999, 0.5684], ["Si", 0.1749, 0.8376, 0.5696], ["Si", 0.9984, 0.0077, 0.5659], ["Si", 0.1648, 0.3368, 0.5661], ["Si", 0.3337, 0.664, 0.5649], ["Si", 0.3317, 0.1701, 0.5651], ["Si", 0.5021, 0.501, 0.5681], ["Si", 0.6683, 0.8339, 0.5586], ["Si", 0.5079, 0.9946, 0.5641], ["Si", 0.6617, 0.3293, 0.5666], ["Si", 0.8352, 0.6741, 0.5686], ["Si", 0.8295, 0.169, 0.5649], ["C", 0.1659, 0.667, 0.5541], ["C", 0.339, 0.0026, 0.554], ["C", 0.1655, 0.1701, 0.5524], ["C", 0.3345, 0.4987, 0.5529], ["C", 0.4983, 0.8282, 0.5502], ["C", 0.4996, 0.3351, 0.5529], ["C", 0.6678, 0.6657, 0.5523], ["C", 0.8329, 0.0038, 0.5514], ["C", 0.6654, 0.1672, 0.5516], ["C", 0.8312, 0.5012, 0.5548], ["C", 0.0051, 0.8395, 0.5548], ["C", 0.9983, 0.3353, 0.553], ["Si", 0.1656, 0.6665, 0.5146], ["Si", 0.3338, 0.0002, 0.5143], ["Si", 0.1666, 0.1673, 0.5136], ["Si", 0.3335, 0.4992, 0.514], ["Si", 0.499, 0.8322, 0.5121], ["Si", 0.5, 0.334, 0.514], ["Si", 0.6667, 0.6655, 0.5133], ["Si", 0.8338, 0.0009, 0.5126], ["Si", 0.6664, 0.1675, 0.5133], ["Si", 0.8333, 0.5005, 0.5149], ["Si", 0.0015, 0.8342, 0.5149], ["Si", 0.9999, 0.3345, 0.514], ["C", 0.1667, 0.5, 0.5007], ["C", 0.3333, 0.8333, 0.5007], ["C", 0.1667, 1.0, 0.5007], ["C", 0.3333, 0.3333, 0.5007], ["C", 0.5, 0.6667, 0.5007], ["C", 0.5, 0.1667, 0.5007], ["C", 0.6667, 0.5, 0.5007], ["C", 0.8333, 0.8333, 0.5007], ["C", 0.6667, 1.0, 0.5007], ["C", 0.8333, 0.3333, 0.5007], ["C", 0.0, 0.6667, 0.5007], ["C", 0.0, 0.1667, 0.5007], ["Si", 0.1667, 0.5, 0.4616], ["Si", 0.3333, 0.8333, 0.4616], ["Si", 0.1667, 1.0, 0.4616], ["Si", 0.3333, 0.3333, 0.4616], ["Si", 0.5, 0.6667, 0.4616], ["Si", 0.5, 0.1667, 0.4616], ["Si", 0.6667, 0.5, 0.4616], ["Si", 0.8333, 0.8333, 0.4616], ["Si", 0.6667, 1.0, 0.4616], ["Si", 0.8333, 0.3333, 0.4616], ["Si", 0.0, 0.6667, 0.4616], ["Si", 0.0, 0.1667, 0.4616], ["C", 0.1667, 0.6667, 0.4486], ["C", 0.3333, 0.0, 0.4486], ["C", 0.1667, 0.1667, 0.4486], ["C", 0.3333, 0.5, 0.4486], ["C", 0.5, 0.8333, 0.4486], ["C", 0.5, 0.3333, 0.4486], ["C", 0.6667, 0.6667, 0.4486], ["C", 0.8333, 0.0, 0.4486], ["C", 0.6667, 0.1667, 0.4486], ["C", 0.8333, 0.5, 0.4486], ["C", 0.0, 0.8333, 0.4486], ["C", 0.0, 0.3333, 0.4486], ["Si", 0.1667, 0.6667, 0.4097], ["Si", 0.3333, 0.0, 0.4097], ["Si", 0.1667, 0.1667, 0.4097], ["Si", 0.3333, 0.5, 0.4097], ["Si", 0.5, 0.8333, 0.4097], ["Si", 0.5, 0.3333, 0.4097], ["Si", 0.6667, 0.6667, 0.4097], ["Si", 0.8333, 0.0, 0.4097], ["Si", 0.6667, 0.1667, 0.4097], ["Si", 0.8333, 0.5, 0.4097], ["Si", 0.0, 0.8333, 0.4097], ["Si", 0.0, 0.3333, 0.4097], ["C", 1.0, 0.5, 0.3968], ["C", 0.1667, 0.8333, 0.3968], ["C", 0.0, 0.0, 0.3968], ["C", 0.1667, 0.3333, 0.3968], ["C", 0.3333, 0.6667, 0.3968], ["C", 0.3333, 0.1667, 0.3968], ["C", 0.5, 0.5, 0.3968], ["C", 0.6667, 0.8333, 0.3968], ["C", 0.5, 1.0, 0.3968], ["C", 0.6667, 0.3333, 0.3968], ["C", 0.8333, 0.6667, 0.3968], ["C", 0.8333, 0.1667, 0.3968], ["Si", 1.0, 0.5, 0.3577], ["Si", 0.1667, 0.8333, 0.3577], ["Si", 0.0, 0.0, 0.3577], ["Si", 0.1667, 0.3333, 0.3577], ["Si", 0.3333, 0.6667, 0.3577], ["Si", 0.3333, 0.1667, 0.3577], ["Si", 0.5, 0.5, 0.3577], ["Si", 0.6667, 0.8333, 0.3577], ["Si", 0.5, 1.0, 0.3577], ["Si", 0.6667, 0.3333, 0.3577], ["Si", 0.8333, 0.6667, 0.3577], ["Si", 0.8333, 0.1667, 0.3577], ["C", 0.1667, 0.6667, 0.3447], ["C", 0.3333, 0.0, 0.3447], ["C", 0.1667, 0.1667, 0.3447], ["C", 0.3333, 0.5, 0.3447], ["C", 0.5, 0.8333, 0.3447], ["C", 0.5, 0.3333, 0.3447], ["C", 0.6667, 0.6667, 0.3447], ["C", 0.8333, 0.0, 0.3447], ["C", 0.6667, 0.1667, 0.3447], ["C", 0.8333, 0.5, 0.3447], ["C", 0.0, 0.8333, 0.3447], ["C", 0.0, 0.3333, 0.3447], ["H", 0.1667, 0.6667, 0.3226], ["H", 0.3333, 0.0, 0.3226], ["H", 0.1667, 0.1667, 0.3226], ["H", 0.3333, 0.5, 0.3226], ["H", 0.5, 0.8333, 0.3226], ["H", 0.5, 0.3333, 0.3226], ["H", 0.6667, 0.6667, 0.3226], ["H", 0.8333, 0.0, 0.3226], ["H", 0.6667, 0.1667, 0.3226], ["H", 0.8333, 0.5, 0.3226], ["H", 0.0, 0.8333, 0.3226], ["H", 0.0, 0.3333, 0.3226], ["Si", 0.0037, 0.4999, 0.9991], ["Si", 0.1628, 0.8299, 0.9994], ["Si", 0.998, 0.9956, 0.9995], ["Si", 0.1673, 0.3343, 0.9986], ["Si", 0.3331, 0.6696, 0.0053], ["Si", 0.3317, 0.1701, 0.9988], ["Si", 0.5027, 0.5117, 0.9971], ["Si", 0.6653, 0.8425, 0.001], ["Si", 0.4907, 0.9969, 0.9995], ["Si", 0.6664, 0.3332, 0.9973], ["Si", 0.8329, 0.6669, 0.999], ["Si", 0.8427, 0.1711, 0.0002], ["C", 0.1643, 0.6675, 0.014], ["C", 0.3285, 0.0008, 0.0126], ["C", 0.1645, 0.166, 0.0123], ["C", 0.3338, 0.5008, 0.0132], ["C", 0.4988, 0.8377, 0.0145], ["C", 0.501, 0.3384, 0.011], ["C", 0.6688, 0.6733, 0.0123], ["C", 0.8359, 0.0024, 0.0135], ["C", 0.666, 0.1648, 0.0111], ["C", 0.8336, 0.4992, 0.0116], ["C", 0.9986, 0.831, 0.0129], ["C", 0.0038, 0.3369, 0.0135], ["Si", 0.166, 0.6666, 0.0526], ["Si", 0.3323, 0.0004, 0.0516], ["Si", 0.1663, 0.1666, 0.0514], ["Si", 0.3335, 0.4998, 0.052], ["Si", 0.4998, 0.8341, 0.0529], ["Si", 0.5004, 0.3347, 0.0508], ["Si", 0.6671, 0.6675, 0.0514], ["Si", 0.8342, 0.0005, 0.0521], ["Si", 0.6664, 0.1666, 0.051], ["Si", 0.8331, 0.4995, 0.0511], ["Si", 0.9997, 0.8329, 0.0517], ["Si", 0.0008, 0.334, 0.0519], ["C", 0.1667, 0.5, 0.0648], ["C", 0.3333, 0.8333, 0.0648], ["C", 0.1667, 1.0, 0.0648], ["C", 0.3333, 0.3333, 0.0648], ["C", 0.5, 0.6667, 0.0648], ["C", 0.5, 0.1667, 0.0648], ["C", 0.6667, 0.5, 0.0648], ["C", 0.8333, 0.8333, 0.0648], ["C", 0.6667, 1.0, 0.0648], ["C", 0.8333, 0.3333, 0.0648], ["C", 0.0, 0.6667, 0.0648], ["C", 0.0, 0.1667, 0.0648], ["Si", 0.1667, 0.5, 0.1039], ["Si", 0.3333, 0.8333, 0.1039], ["Si", 0.1667, 1.0, 0.1039], ["Si", 0.3333, 0.3333, 0.1039], ["Si", 0.5, 0.6667, 0.1039], ["Si", 0.5, 0.1667, 0.1039], ["Si", 0.6667, 0.5, 0.1039], ["Si", 0.8333, 0.8333, 0.1039], ["Si", 0.6667, 1.0, 0.1039], ["Si", 0.8333, 0.3333, 0.1039], ["Si", 0.0, 0.6667, 0.1039], ["Si", 0.0, 0.1667, 0.1039], ["C", 0.1667, 0.6667, 0.1169], ["C", 0.3333, 0.0, 0.1169], ["C", 0.1667, 0.1667, 0.1169], ["C", 0.3333, 0.5, 0.1169], ["C", 0.5, 0.8333, 0.1169], ["C", 0.5, 0.3333, 0.1169], ["C", 0.6667, 0.6667, 0.1169], ["C", 0.8333, 0.0, 0.1169], ["C", 0.6667, 0.1667, 0.1169], ["C", 0.8333, 0.5, 0.1169], ["C", 0.0, 0.8333, 0.1169], ["C", 0.0, 0.3333, 0.1169], ["Si", 0.1667, 0.6667, 0.1559], ["Si", 0.3333, 0.0, 0.1559], ["Si", 0.1667, 0.1667, 0.1559], ["Si", 0.3333, 0.5, 0.1559], ["Si", 0.5, 0.8333, 0.1559], ["Si", 0.5, 0.3333, 0.1559], ["Si", 0.6667, 0.6667, 0.1559], ["Si", 0.8333, 0.0, 0.1559], ["Si", 0.6667, 0.1667, 0.1559], ["Si", 0.8333, 0.5, 0.1559], ["Si", 0.0, 0.8333, 0.1559], ["Si", 0.0, 0.3333, 0.1559], ["C", 1.0, 0.5, 0.1688], ["C", 0.1667, 0.8333, 0.1688], ["C", 0.0, 0.0, 0.1688], ["C", 0.1667, 0.3333, 0.1688], ["C", 0.3333, 0.6667, 0.1688], ["C", 0.3333, 0.1667, 0.1688], ["C", 0.5, 0.5, 0.1688], ["C", 0.6667, 0.8333, 0.1688], ["C", 0.5, 1.0, 0.1688], ["C", 0.6667, 0.3333, 0.1688], ["C", 0.8333, 0.6667, 0.1688], ["C", 0.8333, 0.1667, 0.1688], ["Si", 1.0, 0.5, 0.2078], ["Si", 0.1667, 0.8333, 0.2078], ["Si", 0.0, 0.0, 0.2078], ["Si", 0.1667, 0.3333, 0.2078], ["Si", 0.3333, 0.6667, 0.2078], ["Si", 0.3333, 0.1667, 0.2078], ["Si", 0.5, 0.5, 0.2078], ["Si", 0.6667, 0.8333, 0.2078], ["Si", 0.5, 1.0, 0.2078], ["Si", 0.6667, 0.3333, 0.2078], ["Si", 0.8333, 0.6667, 0.2078], ["Si", 0.8333, 0.1667, 0.2078], ["C", 0.1667, 0.6667, 0.2209], ["C", 0.3333, 0.0, 0.2209], ["C", 0.1667, 0.1667, 0.2209], ["C", 0.3333, 0.5, 0.2209], ["C", 0.5, 0.8333, 0.2209], ["C", 0.5, 0.3333, 0.2209], ["C", 0.6667, 0.6667, 0.2209], ["C", 0.8333, 0.0, 0.2209], ["C", 0.6667, 0.1667, 0.2209], ["C", 0.8333, 0.5, 0.2209], ["C", 0.0, 0.8333, 0.2209], ["C", 0.0, 0.3333, 0.2209], ["H", 0.1667, 0.6667, 0.2429], ["H", 0.3333, 0.0, 0.2429], ["H", 0.1667, 0.1667, 0.2429], ["H", 0.3333, 0.5, 0.2429], ["H", 0.5, 0.8333, 0.2429], ["H", 0.5, 0.3333, 0.2429], ["H", 0.6667, 0.6667, 0.2429], ["H", 0.8333, 0.0, 0.2429], ["H", 0.6667, 0.1667, 0.2429], ["H", 0.8333, 0.5, 0.2429], ["H", 0.0, 0.8333, 0.2429], ["H", 0.0, 0.3333, 0.2429], ["Nd", 0.3258, 0.3374, 0.631], ["O", 0.5656, 0.8464, 0.8527], ["O", 0.5015, 0.1291, 0.9119], ["O", 0.0274, 0.5095, 0.9658], ["Nd", 0.045, 0.1533, 0.9346], ["Nd", 0.4476, 0.0798, 0.6223], ["O", 0.9962, 0.4958, 0.6024], ["N", 0.4585, 0.4247, 0.7298], ["Nd", 0.793, 0.0282, 0.8685], ["Nd", 0.724, 0.5011, 0.6321], ["N", 0.7193, 0.482, 0.9014], ["Nd", 0.2195, 0.5426, 0.8012], ["Nd", 0.4837, 0.5625, 0.6876], ["N", 0.0618, 0.7834, 0.6723], ["O", 0.5309, 0.9698, 0.5968], ["O", 0.4662, 0.9792, 0.966], ["O", 0.2617, 0.2209, 0.9028], ["O", 0.8009, 0.0416, 0.6677], ["Nd", 0.2315, 0.2385, 0.8573], ["Nd", 0.5641, 0.6333, 0.7622], ["Nd", 0.4899, 0.9314, 0.7479], ["Nd", 0.9547, 0.6051, 0.9311], ["O", 0.6653, 0.3262, 0.9635], ["O", 0.2591, 0.8477, 0.7244], ["Nd", 0.7158, 0.7634, 0.9369], ["Nd", 0.4185, 0.24, 0.7991], ["O", 0.5065, 0.6169, 0.9041], ["Nd", 0.2927, 0.5637, 0.9469], ["O", 0.6424, 0.3067, 0.6003], ["O", 0.6541, 0.8705, 0.9681], ["O", 0.016, 0.4068, 0.6745], ["O", 0.9855, 0.0336, 0.5988], ["Nd", 0.2786, 0.9853, 0.9336], ["Nd", 0.5039, 0.3693, 0.9331], ["O", 0.8445, 0.5869, 0.7162], ["Nd", 0.3607, 0.657, 0.8744], ["O", 0.6629, 0.3663, 0.7719], ["Nd", 0.1922, 0.6533, 0.6312], ["Nd", 0.8474, 0.8061, 0.7008], ["Nd", 0.563, 0.9248, 0.6829], ["O", 0.0822, 0.8312, 0.9045], ["N", 0.5901, 0.4387, 0.837], ["Nd", 0.9578, 0.2077, 0.6318], ["N", 0.4171, 0.7035, 0.6574], ["O", 0.9644, 0.455, 0.8076], ["O", 0.323, 0.1751, 0.599], ["Nd", 0.0216, 0.8834, 0.628], ["N", 0.5048, 0.5417, 0.9626], ["O", 0.989, 0.9784, 0.9658], ["O", 0.2467, 0.7324, 0.8377], ["O", 0.352, 0.4402, 0.7857], ["Nd", 0.1232, 0.8783, 0.8581], ["Nd", 0.8179, 0.2638, 0.773], ["N", 0.6999, 0.1593, 0.7265], ["N", 0.826, 0.6929, 0.6031], ["Nd", 0.5814, 0.2507, 0.8698], ["O", 0.0347, 0.3473, 0.7464], ["O", 0.7973, 0.2483, 0.8623], ["N", 0.1772, 0.3455, 0.9638], ["O", 0.1596, 0.3419, 0.6], ["N", 0.0634, 0.0243, 0.7227], ["Nd", 0.5874, 0.7484, 0.6198], ["Nd", 0.6362, 0.3607, 0.7219], ["N", 0.6028, 0.7702, 0.7192], ["O", 0.2048, 0.4461, 0.8472], ["Nd", 0.9908, 0.4758, 0.859], ["Nd", 0.2325, 0.0215, 0.6887], ["O", 0.4229, 0.7451, 0.7814], ["O", 0.8688, 0.1798, 0.967], ["O", 0.1545, 0.8097, 0.9659], ["Nd", 0.6728, 0.1052, 0.94], ["Nd", 0.4622, 0.9308, 0.819], ["O", 0.7082, 0.6981, 0.6605], ["Nd", 0.8043, 0.5585, 0.8049], ["O", 0.9228, 0.6505, 0.8482], ["N", 0.5135, 0.5106, 0.6033], ["O", 0.3275, 0.1687, 0.9649], ["Nd", 0.1168, 0.9067, 0.7604], ["O", 0.3524, 0.669, 0.5983], ["O", 0.1502, 0.5717, 0.9025], ["N", 0.153, 0.1088, 0.7852], ["Nd", 0.6976, 0.6221, 0.8692], ["O", 0.1442, 0.1214, 0.654], ["N", 0.7988, 0.0024, 0.9139], ["Nd", 0.9082, 0.9906, 0.8023], ["O", 0.5134, 0.3776, 0.6621], ["O", 0.833, 0.6661, 0.965], ["Nd", 0.0689, 0.6226, 0.7024], ["N", 0.367, 0.0954, 0.8412], ["O", 0.8154, 0.1633, 0.598], ["Nd", 0.9194, 0.2042, 0.705], ["O", 0.3873, 0.0183, 0.7784], ["N", 0.8525, 0.7735, 0.7817], ["O", 0.7023, 0.0409, 0.7927], ["N", 0.005, 0.0247, 0.85], ["Nd", 0.213, 0.2767, 0.7481], ["N", 0.1978, 0.8485, 0.605], ["O", 0.4452, 0.0426, 0.6685]]}, "structure_after_r2scan": {"lattice_angstrom": [[9.228, 5.328, 0.0], [-9.228, 5.328, 0.0], [0.0, 0.0, 48.456]], "sites_fractional": [["Si", 0.9979, 0.5009, 0.5686], ["Si", 0.1772, 0.8377, 0.5687], ["Si", 0.9978, 0.0051, 0.566], ["Si", 0.1615, 0.3333, 0.567], ["Si", 0.3351, 0.6627, 0.5645], ["Si", 0.3307, 0.1677, 0.5651], ["Si", 0.4991, 0.496, 0.5676], ["Si", 0.6675, 0.8336, 0.5562], ["Si", 0.5082, 0.9962, 0.5651], ["Si", 0.6613, 0.3263, 0.566], ["Si", 0.8332, 0.6725, 0.569], ["Si", 0.8299, 0.1693, 0.566], ["C", 0.1675, 0.6666, 0.554], ["C", 0.3392, 0.0023, 0.5536], ["C", 0.1641, 0.1683, 0.5528], ["C", 0.3322, 0.4955, 0.5532], ["C", 0.4986, 0.8294, 0.5506], ["C", 0.4988, 0.3327, 0.5526], ["C", 0.6656, 0.6651, 0.5528], ["C", 0.8327, 0.003, 0.5519], ["C", 0.6667, 0.1656, 0.5517], ["C", 0.8307, 0.5009, 0.555], ["C", 0.0039, 0.8371, 0.555], ["C", 0.998, 0.3351, 0.5535], ["Si", 0.1659, 0.6661, 0.5146], ["Si", 0.3345, 0.0007, 0.5142], ["Si", 0.1664, 0.1671, 0.5139], ["Si", 0.3323, 0.4978, 0.5141], ["Si", 0.4989, 0.8327, 0.512], ["Si", 0.4994, 0.3331, 0.5139], ["Si", 0.6662, 0.6651, 0.513], ["Si", 0.8341, 0.0015, 0.5126], ["Si", 0.6667, 0.1673, 0.5135], ["Si", 0.8334, 0.5004, 0.5151], ["Si", 0.0016, 0.8338, 0.515], ["Si", 0.9996, 0.3344, 0.5144], ["C", 0.1667, 0.5, 0.5007], ["C", 0.3333, 0.8333, 0.5007], ["C", 0.1667, 1.0, 0.5007], ["C", 0.3333, 0.3333, 0.5007], ["C", 0.5, 0.6667, 0.5007], ["C", 0.5, 0.1667, 0.5007], ["C", 0.6667, 0.5, 0.5007], ["C", 0.8333, 0.8333, 0.5007], ["C", 0.6667, 1.0, 0.5007], ["C", 0.8333, 0.3333, 0.5007], ["C", 0.0, 0.6667, 0.5007], ["C", 0.0, 0.1667, 0.5007], ["Si", 0.1667, 0.5, 0.4616], ["Si", 0.3333, 0.8333, 0.4616], ["Si", 0.1667, 1.0, 0.4616], ["Si", 0.3333, 0.3333, 0.4616], ["Si", 0.5, 0.6667, 0.4616], ["Si", 0.5, 0.1667, 0.4616], ["Si", 0.6667, 0.5, 0.4616], ["Si", 0.8333, 0.8333, 0.4616], ["Si", 0.6667, 1.0, 0.4616], ["Si", 0.8333, 0.3333, 0.4616], ["Si", 0.0, 0.6667, 0.4616], ["Si", 0.0, 0.1667, 0.4616], ["C", 0.1667, 0.6667, 0.4486], ["C", 0.3333, 0.0, 0.4486], ["C", 0.1667, 0.1667, 0.4486], ["C", 0.3333, 0.5, 0.4486], ["C", 0.5, 0.8333, 0.4486], ["C", 0.5, 0.3333, 0.4486], ["C", 0.6667, 0.6667, 0.4486], ["C", 0.8333, 0.0, 0.4486], ["C", 0.6667, 0.1667, 0.4486], ["C", 0.8333, 0.5, 0.4486], ["C", 0.0, 0.8333, 0.4486], ["C", 0.0, 0.3333, 0.4486], ["Si", 0.1667, 0.6667, 0.4097], ["Si", 0.3333, 0.0, 0.4097], ["Si", 0.1667, 0.1667, 0.4097], ["Si", 0.3333, 0.5, 0.4097], ["Si", 0.5, 0.8333, 0.4097], ["Si", 0.5, 0.3333, 0.4097], ["Si", 0.6667, 0.6667, 0.4097], ["Si", 0.8333, 0.0, 0.4097], ["Si", 0.6667, 0.1667, 0.4097], ["Si", 0.8333, 0.5, 0.4097], ["Si", 0.0, 0.8333, 0.4097], ["Si", 0.0, 0.3333, 0.4097], ["C", 1.0, 0.5, 0.3968], ["C", 0.1667, 0.8333, 0.3968], ["C", 0.0, 0.0, 0.3968], ["C", 0.1667, 0.3333, 0.3968], ["C", 0.3333, 0.6667, 0.3968], ["C", 0.3333, 0.1667, 0.3968], ["C", 0.5, 0.5, 0.3968], ["C", 0.6667, 0.8333, 0.3968], ["C", 0.5, 1.0, 0.3968], ["C", 0.6667, 0.3333, 0.3968], ["C", 0.8333, 0.6667, 0.3968], ["C", 0.8333, 0.1667, 0.3968], ["Si", 1.0, 0.5, 0.3577], ["Si", 0.1667, 0.8333, 0.3577], ["Si", 0.0, 0.0, 0.3577], ["Si", 0.1667, 0.3333, 0.3577], ["Si", 0.3333, 0.6667, 0.3577], ["Si", 0.3333, 0.1667, 0.3577], ["Si", 0.5, 0.5, 0.3577], ["Si", 0.6667, 0.8333, 0.3577], ["Si", 0.5, 1.0, 0.3577], ["Si", 0.6667, 0.3333, 0.3577], ["Si", 0.8333, 0.6667, 0.3577], ["Si", 0.8333, 0.1667, 0.3577], ["C", 0.1667, 0.6667, 0.3447], ["C", 0.3333, 0.0, 0.3447], ["C", 0.1667, 0.1667, 0.3447], ["C", 0.3333, 0.5, 0.3447], ["C", 0.5, 0.8333, 0.3447], ["C", 0.5, 0.3333, 0.3447], ["C", 0.6667, 0.6667, 0.3447], ["C", 0.8333, 0.0, 0.3447], ["C", 0.6667, 0.1667, 0.3447], ["C", 0.8333, 0.5, 0.3447], ["C", 0.0, 0.8333, 0.3447], ["C", 0.0, 0.3333, 0.3447], ["H", 0.1667, 0.6667, 0.3226], ["H", 0.3333, 0.0, 0.3226], ["H", 0.1667, 0.1667, 0.3226], ["H", 0.3333, 0.5, 0.3226], ["H", 0.5, 0.8333, 0.3226], ["H", 0.5, 0.3333, 0.3226], ["H", 0.6667, 0.6667, 0.3226], ["H", 0.8333, 0.0, 0.3226], ["H", 0.6667, 0.1667, 0.3226], ["H", 0.8333, 0.5, 0.3226], ["H", 0.0, 0.8333, 0.3226], ["H", 0.0, 0.3333, 0.3226], ["Si", 0.0049, 0.4972, 0.9994], ["Si", 0.1632, 0.8304, 0.9991], ["Si", 0.9989, 0.9943, 0.9994], ["Si", 0.1618, 0.3259, 0.9987], ["Si", 0.3331, 0.6678, 0.0096], ["Si", 0.3341, 0.1695, 0.9987], ["Si", 0.503, 0.5081, 0.9967], ["Si", 0.6657, 0.8394, 0.0006], ["Si", 0.4887, 0.9948, 0.9993], ["Si", 0.667, 0.3306, 0.9977], ["Si", 0.8336, 0.6653, 0.9983], ["Si", 0.8379, 0.168, 0.9997], ["C", 0.1655, 0.6669, 0.0138], ["C", 0.3284, 0.9996, 0.0126], ["C", 0.1656, 0.1635, 0.0124], ["C", 0.3318, 0.4985, 0.0121], ["C", 0.4988, 0.8353, 0.0143], ["C", 0.502, 0.3376, 0.0112], ["C", 0.6686, 0.6706, 0.0118], ["C", 0.8353, 0.0009, 0.013], ["C", 0.6639, 0.162, 0.0113], ["C", 0.8352, 0.4983, 0.0112], ["C", 0.9982, 0.8292, 0.0127], ["C", 0.0009, 0.3326, 0.0134], ["Si", 0.1654, 0.6668, 0.0531], ["Si", 0.3321, 0.0006, 0.0515], ["Si", 0.1659, 0.1656, 0.0513], ["Si", 0.3328, 0.4986, 0.0524], ["Si", 0.5007, 0.8348, 0.0533], ["Si", 0.501, 0.3346, 0.0507], ["Si", 0.6678, 0.6671, 0.0511], ["Si", 0.8345, 0.0002, 0.0517], ["Si", 0.6658, 0.166, 0.051], ["Si", 0.8332, 0.4991, 0.0509], ["Si", 0.9996, 0.8329, 0.0515], ["Si", 0.9995, 0.3325, 0.0518], ["C", 0.1667, 0.5, 0.0648], ["C", 0.3333, 0.8333, 0.0648], ["C", 0.1667, 1.0, 0.0648], ["C", 0.3333, 0.3333, 0.0648], ["C", 0.5, 0.6667, 0.0648], ["C", 0.5, 0.1667, 0.0648], ["C", 0.6667, 0.5, 0.0648], ["C", 0.8333, 0.8333, 0.0648], ["C", 0.6667, 1.0, 0.0648], ["C", 0.8333, 0.3333, 0.0648], ["C", 0.0, 0.6667, 0.0648], ["C", 0.0, 0.1667, 0.0648], ["Si", 0.1667, 0.5, 0.1039], ["Si", 0.3333, 0.8333, 0.1039], ["Si", 0.1667, 1.0, 0.1039], ["Si", 0.3333, 0.3333, 0.1039], ["Si", 0.5, 0.6667, 0.1039], ["Si", 0.5, 0.1667, 0.1039], ["Si", 0.6667, 0.5, 0.1039], ["Si", 0.8333, 0.8333, 0.1039], ["Si", 0.6667, 1.0, 0.1039], ["Si", 0.8333, 0.3333, 0.1039], ["Si", 0.0, 0.6667, 0.1039], ["Si", 0.0, 0.1667, 0.1039], ["C", 0.1667, 0.6667, 0.1169], ["C", 0.3333, 0.0, 0.1169], ["C", 0.1667, 0.1667, 0.1169], ["C", 0.3333, 0.5, 0.1169], ["C", 0.5, 0.8333, 0.1169], ["C", 0.5, 0.3333, 0.1169], ["C", 0.6667, 0.6667, 0.1169], ["C", 0.8333, 0.0, 0.1169], ["C", 0.6667, 0.1667, 0.1169], ["C", 0.8333, 0.5, 0.1169], ["C", 0.0, 0.8333, 0.1169], ["C", 0.0, 0.3333, 0.1169], ["Si", 0.1667, 0.6667, 0.1559], ["Si", 0.3333, 0.0, 0.1559], ["Si", 0.1667, 0.1667, 0.1559], ["Si", 0.3333, 0.5, 0.1559], ["Si", 0.5, 0.8333, 0.1559], ["Si", 0.5, 0.3333, 0.1559], ["Si", 0.6667, 0.6667, 0.1559], ["Si", 0.8333, 0.0, 0.1559], ["Si", 0.6667, 0.1667, 0.1559], ["Si", 0.8333, 0.5, 0.1559], ["Si", 0.0, 0.8333, 0.1559], ["Si", 0.0, 0.3333, 0.1559], ["C", 1.0, 0.5, 0.1688], ["C", 0.1667, 0.8333, 0.1688], ["C", 0.0, 0.0, 0.1688], ["C", 0.1667, 0.3333, 0.1688], ["C", 0.3333, 0.6667, 0.1688], ["C", 0.3333, 0.1667, 0.1688], ["C", 0.5, 0.5, 0.1688], ["C", 0.6667, 0.8333, 0.1688], ["C", 0.5, 1.0, 0.1688], ["C", 0.6667, 0.3333, 0.1688], ["C", 0.8333, 0.6667, 0.1688], ["C", 0.8333, 0.1667, 0.1688], ["Si", 1.0, 0.5, 0.2078], ["Si", 0.1667, 0.8333, 0.2078], ["Si", 0.0, 0.0, 0.2078], ["Si", 0.1667, 0.3333, 0.2078], ["Si", 0.3333, 0.6667, 0.2078], ["Si", 0.3333, 0.1667, 0.2078], ["Si", 0.5, 0.5, 0.2078], ["Si", 0.6667, 0.8333, 0.2078], ["Si", 0.5, 1.0, 0.2078], ["Si", 0.6667, 0.3333, 0.2078], ["Si", 0.8333, 0.6667, 0.2078], ["Si", 0.8333, 0.1667, 0.2078], ["C", 0.1667, 0.6667, 0.2209], ["C", 0.3333, 0.0, 0.2209], ["C", 0.1667, 0.1667, 0.2209], ["C", 0.3333, 0.5, 0.2209], ["C", 0.5, 0.8333, 0.2209], ["C", 0.5, 0.3333, 0.2209], ["C", 0.6667, 0.6667, 0.2209], ["C", 0.8333, 0.0, 0.2209], ["C", 0.6667, 0.1667, 0.2209], ["C", 0.8333, 0.5, 0.2209], ["C", 0.0, 0.8333, 0.2209], ["C", 0.0, 0.3333, 0.2209], ["H", 0.1667, 0.6667, 0.2429], ["H", 0.3333, 0.0, 0.2429], ["H", 0.1667, 0.1667, 0.2429], ["H", 0.3333, 0.5, 0.2429], ["H", 0.5, 0.8333, 0.2429], ["H", 0.5, 0.3333, 0.2429], ["H", 0.6667, 0.6667, 0.2429], ["H", 0.8333, 0.0, 0.2429], ["H", 0.6667, 0.1667, 0.2429], ["H", 0.8333, 0.5, 0.2429], ["H", 0.0, 0.8333, 0.2429], ["H", 0.0, 0.3333, 0.2429], ["Nd", 0.3251, 0.3335, 0.6302], ["O", 0.5629, 0.7981, 0.8568], ["O", 0.4976, 0.1279, 0.9133], ["O", 0.041, 0.5106, 0.9664], ["Nd", 0.0225, 0.1405, 0.9351], ["Nd", 0.4448, 0.0849, 0.624], ["O", 0.0024, 0.5071, 0.6025], ["N", 0.4405, 0.3673, 0.7287], ["Nd", 0.7888, 0.9908, 0.8667], ["Nd", 0.7097, 0.4816, 0.6299], ["N", 0.7478, 0.4573, 0.902], ["Nd", 0.2038, 0.4925, 0.8054], ["Nd", 0.4606, 0.5319, 0.6905], ["N", 0.032, 0.7661, 0.6702], ["O", 0.5294, 0.9731, 0.5977], ["O", 0.4603, 0.97, 0.966], ["O", 0.2231, 0.1634, 0.9069], ["O", 0.7804, 0.9845, 0.6678], ["Nd", 0.2183, 0.1814, 0.8611], ["Nd", 0.5393, 0.5871, 0.7633], ["Nd", 0.4469, 0.8689, 0.7472], ["Nd", 0.9635, 0.602, 0.9328], ["O", 0.6688, 0.3226, 0.964], ["O", 0.2136, 0.7848, 0.7286], ["Nd", 0.7015, 0.7445, 0.9372], ["Nd", 0.4127, 0.178, 0.8004], ["O", 0.5195, 0.5678, 0.903], ["Nd", 0.281, 0.5404, 0.9476], ["O", 0.6404, 0.2981, 0.5993], ["O", 0.649, 0.8622, 0.9678], ["O", 0.9771, 0.3561, 0.6816], ["O", 0.9809, 0.0232, 0.5992], ["Nd", 0.2712, 0.9884, 0.9335], ["Nd", 0.5217, 0.3602, 0.9339], ["O", 0.8388, 0.5725, 0.7163], ["Nd", 0.3596, 0.5959, 0.8747], ["O", 0.6632, 0.3321, 0.7735], ["Nd", 0.204, 0.6624, 0.6285], ["Nd", 0.8382, 0.7771, 0.6933], ["Nd", 0.5401, 0.8892, 0.6818], ["O", 0.1082, 0.7981, 0.9038], ["N", 0.5985, 0.4003, 0.8385], ["Nd", 0.9525, 0.17, 0.6333], ["N", 0.3972, 0.6567, 0.6572], ["O", 0.9525, 0.4038, 0.8078], ["O", 0.3202, 0.1703, 0.599], ["Nd", 0.0244, 0.8697, 0.6248], ["N", 0.5001, 0.5336, 0.9621], ["O", 0.9939, 0.9784, 0.9656], ["O", 0.2484, 0.6803, 0.8397], ["O", 0.3278, 0.3918, 0.7854], ["Nd", 0.1334, 0.8316, 0.8577], ["Nd", 0.7803, 0.1927, 0.7807], ["N", 0.6467, 0.0923, 0.7233], ["N", 0.8188, 0.6909, 0.6036], ["Nd", 0.5863, 0.2177, 0.8699], ["O", 0.9775, 0.2322, 0.7534], ["O", 0.7963, 0.2116, 0.8641], ["N", 0.1674, 0.3285, 0.9639], ["O", 0.1517, 0.3309, 0.6012], ["N", 0.0332, 0.9842, 0.7189], ["Nd", 0.5788, 0.7217, 0.6219], ["Nd", 0.6357, 0.3292, 0.7266], ["N", 0.5392, 0.7201, 0.7216], ["O", 0.1953, 0.3901, 0.8489], ["Nd", 0.9859, 0.4394, 0.8631], ["Nd", 0.2133, 0.0082, 0.6855], ["O", 0.4133, 0.7056, 0.7845], ["O", 0.8557, 0.1754, 0.9662], ["O", 0.1529, 0.8088, 0.9658], ["Nd", 0.66, 0.0794, 0.9394], ["Nd", 0.4724, 0.8746, 0.8209], ["O", 0.6616, 0.6326, 0.6612], ["Nd", 0.7973, 0.5145, 0.8062], ["O", 0.9288, 0.6126, 0.8478], ["N", 0.5116, 0.5, 0.6029], ["O", 0.3397, 0.1725, 0.965], ["Nd", 0.0461, 0.8353, 0.7528], ["O", 0.3614, 0.6701, 0.5978], ["O", 0.1581, 0.5244, 0.9035], ["N", 0.1596, 0.0389, 0.7811], ["Nd", 0.7105, 0.5861, 0.8699], ["O", 0.1336, 0.1062, 0.6523], ["N", 0.7818, 0.9775, 0.9134], ["Nd", 0.9217, 0.9454, 0.8043], ["O", 0.4944, 0.2986, 0.6532], ["O", 0.832, 0.6625, 0.964], ["Nd", 0.0443, 0.5961, 0.6984], ["N", 0.3634, 0.0547, 0.8433], ["O", 0.8218, 0.1638, 0.5993], ["Nd", 0.8807, 0.151, 0.7087], ["O", 0.4915, 0.0253, 0.784], ["N", 0.817, 0.7179, 0.782], ["O", 0.7412, 0.0088, 0.8097], ["N", 0.0026, 0.9725, 0.8507], ["Nd", 0.1943, 0.2213, 0.7502], ["N", 0.2041, 0.8513, 0.6039], ["O", 0.3853, 0.957, 0.6649]]}, "definitions": "The barrier for holes is the channel's valence edge less the insulator's, and that for electrons is the insulator's conduction edge less the channel's. By our own rule, the glass's valence edge passes over one filled level for every 20 anions, which in oxides usually puts it 0.2 to 0.7 eV under the highest, and with nitrogen can put it further. Its conduction edge passes over up to as many empty levels that are spread over fewer than ten atoms.", "run_times": ["r²SCAN and HSE06 on the channel's crystal in our DFT code (8 atoms): 8 s on 16 vCPUs (Intel Xeon).", "melt, quench and vibrations of the glass with PET-MAD, 6 runs (92 atoms): 1,351 to 1,465 s each on 4 vCPUs (AMD EPYC).", "r²SCAN relaxation of the glass in our DFT code, 6 runs (92 atoms): 174 to 1,582 s each on 16 vCPUs (AMD EPYC, Intel Xeon).", "levels of the glass in our DFT code, once with HSE06 and twice with dielectric-dependent PBE0, 6 runs (92 atoms): 245 to 805 s each on 16 vCPUs (AMD EPYC, Intel Xeon).", "melt and quench of the insulator on the channel with PET-MAD, 10 runs (266 atoms): 757 to 1,638 s each on 16 vCPUs (AMD EPYC, Intel Xeon).", "r²SCAN relaxation of the stack in our DFT code, 10 runs (362 atoms): 244 to 1,199 s each on 16 vCPUs (AMD EPYC, Intel Xeon)."]}